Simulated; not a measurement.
{"formula": "K2Te", "space_group": "Fm-3m", "property": "point defect", "of": {"defect": "Sr on K's site"}, "method": {"name": "DD-RSH-CAM supercell at one k-point, with the atoms held where r²SCAN+rVV10 left them after a search in PBEsol, and corrected for its size", "program": "VASP 6.6.1, with our DFT code for the band gap and the permittivities, and pydefect 0.10.1 for the correction", "known_error": "Seventeen donors' levels were 0.19 eV from measured ones on average, but the six deeper than 0.1 eV were 0.4 off and the worst 1.7."}, "notes": ["Charges from +1 to −1 were calculated, in a supercell of 48 atoms whose images lie 14.1 Å apart. There, at one mean-value k-point, away from Γ, VASP relaxed ten defect structures with PBEsol, and then, with r²SCAN+rVV10, the best at each charge that the defect held. A relaxation stops, often at its first step in the second functional, once it is predicted to gain under 4 meV more in the first or 8 meV in the second, and that gain is counted. One that runs out of steps may have up to 50 meV left. The size correction (after Kumagai and Oba) uses a static permittivity of 5.4.", "Only the nearest neighbours are listed, so longer bonds may be left out.", "A shallow level's depth isn't the hybrid's own, since the model takes its mass and permittivity from the study in r²SCAN.", "The remaining notes are on the crystal's structure and ground state.", "The gap in r²SCAN+rVV10 is typically 20 to 30% too narrow, by our tests.", "With spin–orbit coupling a gap in r²SCAN+rVV10 is usually too narrow, so it needn't be nearer the real one than the gap without."], "caution": "Some of these results are doubtful; see the notes after them.", "structure": {"cell": {"a": 8.12}, "sites": [["K", "8c", 0.25, 0.25, 0.25], ["Te", "4a", 0, 0, 0]], "relaxed_in": "r²SCAN+rVV10", "starting_structure": "a measured one from the Crystallography Open Database"}, "values": {"host_band_gap_eV": 4.23, "stable_charges": [1, 0], "transition_levels": [{"charges": "+1/0", "above_valence_band_eV": 4.09, "below_conduction_band_eV": 0.14, "kind": "shallow donor"}]}, "ground_state": {"method": "r²SCAN+rVV10", "program": "our DFT code", "energy_above_hull_meV_per_atom": 0, "magnetic_order": "none"}, "notes_on_the_results": {"notes": ["VASP then ran DD-RSH-CAM on two of the defect's structures and on the perfect cell, with the atoms held. Those are the states that were stable in r²SCAN or might become so, and the hybrid hasn't tested any other charge. The valence-band top is the perfect cell's highest level, moved by r²SCAN's step from its k-point to the true top, and the gap of 4.2 eV is DD-RSH-CAM's by our DFT code. These values leave out spin–orbit coupling, which narrows the ground state's gap by 0.21 eV. DD-RSH-CAM's share of exact exchange falls from 100% at short range to 31% at long range, which is the inverse of the crystal's electronic permittivity, and is half way between at 0.5 Å.", "As the Fermi level rises through the gap, the defect's charge goes from +1 to 0. (+1/0) is shallow: no deeper state of its electron was found, and a hydrogen-like model with a calculated band mass of 0.31 free-electron masses binds it by roughly 0.14 eV. No negative state was found to be stable in the gap.", "Counting from the valence-band top, the study from r²SCAN+rVV10's energies, in HSE06's gap of 3.0 eV, has (+1/0) shallow, about 0.14 eV from the conduction-band bottom by a hydrogen-like model.", "At a charge of +1, it has 4 Te at 3.27 Å and 6 K at 4.19 Å, where K had 4 Te at 3.52 Å and 6 K at 4.06 Å.", "In DD-RSH-CAM some of the charge is in a band at a charge of 0, so that state is left out.", "At a charge of −1 the extra electrons spread widely from each of the search's usual starting structures that settled in PBEsol, whose conduction band lies too low. So four distorted starting structures were relaxed again at a k-point where that band lies 0.80 eV higher. None gave a settled structure with those electrons localised in the gap. A DX centre isn't ruled out.", "These further numbers aren't settled. A state at a charge of 0 isn't counted, since some of the charge is in a band. If it is counted, then by DD-RSH-CAM's own states, at +1 and 0, (+1/0) lies 0.47 eV below the conduction-band bottom. The energy of so spread an electron depends on the cell. At its one k-point, the perfect crystal's lowest empty level lies 0.32 eV above the conduction-band bottom, and the electron gains up to 0.42 eV by exchange with itself.", "Another form of this crystal is 1 meV per atom lower, so this one may be unstable to a distortion that this supercell can't hold."]}, "run_times": {"this_property": ["Our DFT code, r²SCAN DFPT permittivity and Born charges with their ground state (3 atoms, 5×5×5 k-mesh, further k-points of its own for the field's response): 7 s on 4 vCPUs (AMD EPYC).", "Our DFT code, RPA@r²SCAN dielectric matrix at one q-point with its ground state (3 atoms, 4 k-points, 1,201 empty bands, 150 eV screening cutoff): 8 s on 16 vCPUs (Intel Xeon).", "Our DFT code, DD-RSH-CAM single point (3 atoms, 4×4×4 k-mesh): 6 s on 16 vCPUs (AMD EPYC).", "Our DFT code, DD-RSH-CAM's screened stand-in single point with band energies (3 atoms, 4×4×4 k-mesh, bands at 1 k-point): 6 s on 16 vCPUs (AMD EPYC).", "Our DFT code, r²SCAN single point, 2 runs (3 atoms): 4 s (4×4×4 k-mesh) and 4 s (7×7×7 k-mesh) on 4 vCPUs (AMD EPYC).", "Our DFT code, r²SCAN single point with band energies, 2 runs (3 atoms, 4×4×4 k-mesh): 3 s (bands at 12 k-points) and 4 s (bands at 33 k-points) on 4 vCPUs (AMD EPYC).", "Our DFT code, HSE06 single point with band energies (3 atoms, 4×4×4 k-mesh, bands at 1 k-point): 10 s on 16 vCPUs (AMD EPYC).", "Our DFT code, r²SCAN single point with band energies (3 atoms, 5×5×5 k-mesh, bands at 4 k-points): 5 s on 4 vCPUs (AMD EPYC).", "Our DFT code, r²SCAN DFPT Γ-point phonons, permittivity and Born charges with their ground state (3 atoms, 5×5×5 k-mesh, further k-points of its own for the field's response): 17 s on 4 vCPUs (AMD EPYC).", "pydefect, finite-size charge corrections, 10 runs: 2 to 3 s each on 4 vCPUs, summing to 21 s.", "Its runs, timed or not, include those on the perfect crystal, and the semilocal search for the defect's structures."]}}